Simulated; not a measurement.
{"formula": "Ba6Ag2Ga", "space_group": "Fmmm", "property": "relaxed structure and formation energy", "method": {"name": "r²SCAN+rVV10", "program": "dft", "known_error": "On layered crystals in our tests, it missed measured formation enthalpies by 0.08 eV per atom and volumes by 1.9% on average. Its competing phases and elements may have used any of our builds. Put on one zero, their energies agreed within 0.13 meV per atom in nine of ten, but about one magnetic run in fifty ended in another state."}, "notes": ["A learned potential took the relaxation's first steps, and DFT finished it. No distortion of lower symmetry was looked for, except any that an order of spins or orbitals brings, so the crystal may be unstable against one.", "The hull is built from a list of measured and predicted phases of these elements, in the same method. Most of those were relaxed by a learned potential and then loosely by DFT, which in a few left the potential's cell as it was.", "In our tests the cohesive energies of 22 transition metals missed by 0.4 eV per atom on average, and a compound carries its elements' errors in proportion.", "The states at the Fermi level are averaged over about 0.1 eV.", "A label such as Ba1 counts that element's sites, in the structure's order.", "The formation energy is relative to bcc Ba, fcc Ag and α-Ga.", "Our list of phases has no other structure of this formula, so none was compared."], "caution": "Some of these results are doubtful; see the notes after them.", "structure": {"cell": {"a": 5.816, "b": 15.251, "c": 17.374}, "sites": [["Ba", "8h", 0, 0.3749, 0], ["Ba", "16m", 0, 0.1252, 0.1653], ["Ag", "8i", 0, 0, 0.3342], ["Ga", "4a", 0, 0, 0]], "relaxed_in": "r²SCAN+rVV10", "before_relaxation": {"source": "a calculated one from the Alexandria database", "space_group": "Fmmm", "cell": {"a": 5.915, "b": 15.21, "c": 17.687}, "sites": [["Ba", "8h", 0, 0.3727, 0], ["Ba", "16m", 0, 0.128, 0.1647], ["Ag", "8i", 0, 0, 0.334], ["Ga", "4a", 0, 0, 0]]}}, "values": {"formation_energy_eV_per_atom": -0.223, "energy_above_hull_meV_per_atom": 0, "cohesive_energy_eV_per_atom": 2.75, "band_gap_eV": 0.0, "states_at_fermi_level_per_eV_per_atom": 0.91, "unenhanced_sommerfeld_coefficient_mJ_per_K2_per_mol_of_atoms": 2.14, "density_g_per_cm3": 4.78, "volume_Å3_per_atom": 42.81, "magnetic_order": "ferromagnetic", "kind_of_order_is_decided_in_this_method": false, "net_moment_μB_per_formula_unit": 0.04, "dimensions_of_bonding": 2, "is_polar": false, "nearest_neighbours_Å": {"Ba–Ga": 3.45, "Ba–Ag": 3.46}, "neighbours": {"Ba1": "2 Ag at 3.46 Å, 2 Ga at 3.48 Å and 5 Ba (1 at 3.82 and 4 at 4.09 Å)", "Ba2": "1 Ga at 3.45 Å, 3 Ag (2 at 3.48 and 1 at 3.50 Å) and 5 Ba (1 at 3.82, 2 at 4.09 and 2 at 4.14 Å)", "Ag": "8 Ba (2 at 3.46, 4 at 3.48 and 2 at 3.50 Å) [cube]", "Ga": "8 Ba (4 at 3.45 and 4 at 3.48 Å) [cube]"}, "lowest_mixture_of_other_formulas": [{"formula": "BaAg", "space_group": "Pnma", "share_of_atoms": 0.444, "formation_energy_eV_per_atom": -0.242, "structure_is_from": "the Materials Project"}, {"formula": "Ba3Ga2", "space_group": "C2/c", "share_of_atoms": 0.278, "formation_energy_eV_per_atom": -0.416, "structure_is_by_analogy": true}, {"formula": "Ba", "share_of_atoms": 0.278}], "energy_above_that_mixture_meV_per_atom": 0}, "notes_on_the_results": {"notes": ["The strongest bonds, judged by their lengths, form layers, and the shortest contact between those is Ba–Ba at 4.77 Å.", "The relaxed crystal is itself among the listed phases, one from Alexandria.", "The magnetic order is undecided, since no order with opposed spins was tried. DFT often gives a metal weak moments that the real one lacks, so this one's may not be real."]}, "run_times": {"relaxation_and_ground_state": ["The learned potential PET-MAD, first guess at the structure, which DFT may not use (9 atoms): 11 s on 4 vCPUs (AMD EPYC).", "r²SCAN+rVV10 single point, 4 runs (9 atoms): from 12 s (81 k-points, light settings) to 41 s (81 k-points, spin-polarised, light settings) on 4 vCPUs (AMD EPYC), summing to 1.8 min.", "r²SCAN+rVV10 relaxation, 3 runs (9 atoms): from 19 s (324 k-points, 3 steps) to 64 s (160 k-points, spin-polarised, 5 steps) on 16 vCPUs (AMD EPYC), summing to 2.4 min.", "r²SCAN+rVV10 single point with band energies (9 atoms, 324 k-points, bands at 121 k-points, spin-polarised): 65 s on 16 vCPUs (AMD EPYC).", "Together these used 64 vCPU-minutes."]}}